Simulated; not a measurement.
{"formula": "Ca3Cu3Al8", "space_group": "C2/m", "property": "plasma frequency and Fermi velocity", "method": {"name": "r²SCAN", "program": "The DFT code and BoltzTraP2 26.3.1", "known_error": "In our tests on 28 metals, its plasma frequencies missed the measured ones by 13% in the median and were mostly too high, most of all in the magnets Fe and FeSn, at 1.7 and 2.6 times the measured."}, "notes": ["BoltzTraP2 interpolated the bands from 4669 irreducible k-points. The sums over the Fermi surface are at 300 K, without spin–orbit coupling. The plasma frequency is Drude's, unscreened. All electrons are taken to have one mean free path λ, which isn't calculated. Correlations that make electrons heavier are left out."], "structure": {"cell": {"a": 15.722, "b": 4.341, "c": 9.32, "beta": 126.1}, "sites": [["Ca", "2a", 0, 0, 0], ["Ca", "4i", 0.2874, 0, 0.2862], ["Cu", "2c", 0, 0, 0.5], ["Cu", "4i", 0.348, 0, 0.9955], ["Al", "4i", 0.1351, 0, 0.426], ["Al", "4i", 0.1466, 0, 0.8669], ["Al", "4i", 0.3451, 0, 0.7179], ["Al", "4i", 0.4955, 0, 0.3228]], "relaxed_in": "r²SCAN", "starting_structure": "a calculated one from the Alexandria database"}, "values": {"plasma_frequency_eV": 4.11, "rms_fermi_velocity_1e5_m_per_s": 6.05, "resistivity_times_mean_free_path_1e-16_ohm_m2": 18.6, "lowest_plasma_frequency_eV": 3.46, "highest_plasma_frequency_eV": 4.96, "resistivity_times_mean_free_path_along_best_axis_1e-16_ohm_m2": 13.0, "resistivity_times_mean_free_path_along_worst_axis_1e-16_ohm_m2": 25.9}, "ground_state": {"method": "r²SCAN", "program": "dft", "energy_above_hull_meV_per_atom": 87, "magnetic_order": "none"}, "notes_on_the_results": {"notes": ["The plasma frequency is 4.96 eV along b, 3.76 at 10° from the normal to the ab plane and 3.46 at 10° from a, with a root mean square of 4.11. On their own k-mesh, these sums have 0.32 states per eV and atom at the Fermi level.", "The resistivity times λ is 13.0 × 10⁻¹⁶ Ω m² along b, 22.0 at 16° from c and 25.9 at 16° from the normal to the bc plane, with a harmonic mean of 18.6."]}, "run_times": {"this_property": ["r²SCAN single point with band energies, 13 runs (14 atoms, 189 k-points): from 11 s (bands at 85 k-points) to 36 s (bands at 1,167 k-points) on 16 vCPUs, summing to 5.6 min.", "BoltzTraP2, band interpolation and Boltzmann transport, 4 runs (14 atoms, 6 bands): from 3 s (85 irreducible k-points) to 14 s (1,690 irreducible k-points) on 4 vCPUs, summing to 26 s.", "BoltzTraP2, band interpolation and Boltzmann transport (14 atoms, 6 bands, 4,669 irreducible k-points): 50 s on 32 vCPUs (AMD EPYC).", "Together these used 2.0 vCPU-hours."]}}